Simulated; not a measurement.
{"property": "core-level binding energies and their shifts (XPS)", "surface": "chlorinated α-Al₂O₃(0001), with 5.1 terminal Cl and 5.1 bridging OH per nm²", "species": "What this step leaves on the surface.", "step": "First ligand exchange, on chlorinated α-Al₂O₃(0001), with 5.1 terminal Cl and 5.1 bridging OH per nm²: Ti(OiPr)₄ binds at O–H and loses OiPr as iPrOH", "equation": "O–H* + Ti(OiPr)₄ → O–Ti(OiPr)₃* + iPrOH", "notation": "A star marks what is bound to the surface. OiPr is isopropoxo.", "molecules": ["Ti(OiPr)₄, tetraisopropoxotitanium (TTIP)", "iPrOH, isopropanol"], "structure_from": "r²SCAN+rVV10 in our DFT code relaxed it, after a search with a learned potential. In that functional the step's energy is -0.45 eV, where a negative one is downhill. That doesn't show that the step occurs, and the product may have lower forms.", "series": ["Core levels after a step on several surfaces: Ti(OiPr)₄ binds at X–H and loses OiPr as iPrOH, changing the surface", "Core levels after a step on chlorinated α-Al₂O₃(0001), with 5.1 terminal Cl and 5.1 bridging OH per nm²: TiL₄ binds at O–H and loses L as HL, changing the ligand L"], "slab": "The slab was cut from the bulk crystal, with 4 Al–O₃–Al layers, of which the lowest is held. One HCl was split at each outer Al. Its back has the same ending, which is held too. Here its cell has 14 Cl, 56 Al, 87 O, 34 H, Ti and 9 C in all, on 1.37 nm², which makes 0.73 of the added species per nm².", "definition": "A binding energy is the energy that takes one electron out of that atom's core shell, with the other electrons relaxed and the nuclei held, as in the main line of an X-ray photoelectron spectrum (XPS). It counts from the clean face's vacuum level, with the substrate's own lines held where they are on the clean face, as spectra are aligned in practice. A measured spectrum counts from the sample's Fermi level, and so lies several eV lower, so it's the distances between the lines here, the substrate's included, that compare with one. A shift is this line less the other, so that a positive one is a higher binding energy. Its initial-state part is the change in the depth of the shell's Kohn–Sham level without a hole, and its final-state part is the rest, which is negative where the hole is better screened. Satellites, multiplets and vibrations are left out.", "method": "Plane-wave PAW DFT in VASP 6.6.1, in r²SCAN, HSE06 and PBEsol, all on that one structure, with a cutoff of 450 eV, real-space projectors, Gaussian smearing of 0.05 eV, the Γ point, and the Coulomb kernel cut off across the vacuum. The PAW files are Cl_GW, Al_GW, O, H, Ti_sv and C. Each energy is the difference of two self-consistent total energies, with and without the hole (ΔSCF). The hole is spherical and has no spin, and the rest of the core is frozen. The runs have no spin. The electron leaves the slab. Our own classical correction turns the thin slab, with a hole in every cell, into a thick solid with one hole. It treats the hole as a charge in a layered dielectric (after Komsa and Pasquarello, Phys. Rev. Lett. 110, 095505, 2013), whose permittivity is the slab's own answer to a field in r²SCAN. With a hole the bands' fillings are held, with few or no empty bands, so VASP's warnings of too few bands and of their order are expected. The energy is minimised until a step gains under 3 meV, or for at most 16 steps (twice, if those still gain over 30), in PBEsol from the ground state's orbitals, and then in each other functional from the last one's. That aims at the state which grows out of the ground state, though where the hole pulls an empty level down, electrons can drift into it. Charges are Bader's, from critic2, and count the hole's own. They're only a rough guide to a shift, since a hole makes its atom's basin swell, and the border between two atoms of one element moves easily. So a species' gain of Bader electrons overstates what the hole draws from the slab, most of all where its atom is bonded to the surface. A bond here is a distance within about 0.4 Å of the sum of two covalent radii.", "scale": "The calculation gives only differences, so each functional is made to match one measured line of each element, which no shift depends on: Ti 2p3/2 at 453.8 eV from the Fermi level in titanium (as given by the X-Ray Data Booklet), with HSE06 made to match r²SCAN on TiCl4 gas instead; O 1s at 539.9 eV in H2O gas (as given by Ozaki et al., 2016); C 1s at 290.84 eV in CH4 gas (as given by Wang and Chong, 2025); Al 2p3/2 at 72.7 eV from the Fermi level in aluminium (as given by Preobrajenski et al., 2021), with HSE06 made to match r²SCAN on AlCl3 gas instead. ", "known_errors": "Our lab check was on OH, water and small molecules on oxides, half of them on TiO₂. r²SCAN missed 14 measured shifts between two lines of one element in one sample by 0.30 eV on average, or 11% of their mean size (HSE06 by 0.31 eV and PBEsol by 0.29 eV), and by 1.1 at most, and had the right sign in 14 of the 14 of 0.2 eV or more. It missed 4 distances between lines of unlike elements by 0.34 eV on average, or 0.16% (HSE06 by 0.26 eV and PBEsol by 0.53 eV), and by 0.5 at most. That met our own marks. It had no case like this one, with such a species on this sort of substrate, so these values' errors may be larger. A transition metal's own line in a compound is less sure: r²SCAN missed 6 measured shifts of Ti, Cr, Fe and Co between gases by 0.45 eV on average, or 18% (HSE06 by 0.30 eV). The scale of Ti and Al is set in a metallic crystal, and carries over to other materials less well. On such scales r²SCAN's binding energies of gases were off from measurements by -0.1 to +0.1 eV for Sn, -1.2 to -0.3 eV for Ti, -1.1 to -0.3 eV for Cr, +0.3 to +0.4 eV for Fe and +0.2 to +0.9 eV for Co (at most 0.3%), and no other element was tested. A distance between such a line and another element's has that error too, and shifts between like compounds should be surer. On the molecules by which we chose the PAW files, r²SCAN's shifts differed on average from those of all-electron PySCF, whose whole core relaxes, by 0.09 eV for Ti (3%; 3 molecules; 0.10 eV in the final-state part alone), 0.03 eV for O (2%; 8 molecules; 0.05 eV in the final-state part alone), 0.05 eV for C (1%; 10 molecules; 0.03 eV in the final-state part alone) and 0.15 eV for Al (6%; 6 molecules; 0.09 eV in the final-state part alone). In tests on a few insulators and semiconductors, a line moved by 0.03 eV on average and 0.16 at most with the holes twice as far apart, at the same coverage (21 holes, in PBEsol); by 0.03 eV on average and 0.10 at most with a thicker slab (9 holes, in PBEsol); by 0.01 eV on average and 0.08 at most with a finer k-mesh (15 holes, in PBEsol); by 0.03 eV on average and 0.13 at most with a cutoff of 600 eV and exact projectors (9 holes, in r²SCAN). Between our thin slabs of one compound, the distance of the substrate's own lines from each other varies by up to about 0.4 eV (0.7 in SrTiO₃). No shift of a surface species from a free molecule was checked against measurements, and such a one also has the error of the face's vacuum level. The lines are for this coverage, and include the field of the species in the other cells. In three PBEsol tests outside metals, a quarter of the coverage moved a line by 0.14 to 0.37 eV, or 14 to 27% of the species' change to the vacuum level. A line also depends on its structure: bonds 0.02 Å shorter moved one molecule's Hf 4f by 0.22 eV.", "substrate": {"about": "Its own lines are of a hole on one atom near the clean slab's middle, which is only 6 Å under its outermost atoms, moved by their initial-state shifts to the mean of that element's atoms there.", "binding_energy_eV": {"Al 2p3/2": {"r²SCAN": 81.35, "HSE06": 81.29, "PBEsol": 80.93}, "O 1s": {"r²SCAN": 538.12, "HSE06": 538.08, "PBEsol": 538.04}}, "electronic_permittivity_in_the_slab's_middle_in_r²SCAN": 3.1, "change_of_the_vacuum_level_from_the_clean_face's_in_r²SCAN_eV": -1.65}, "lines": [{"line": "Ti 2p3/2", "atom": "Ti1", "which_is": "Ti in C9H21O3Ti, bonded to 3 O, and to 3 O of the surface", "atoms_like_it_with_itself": 1, "bond_lengths_ang": {"O": [1.75, 1.88, 1.95], "surface O": [2.08, 2.19, 2.23]}, "height_over_the_clean_face's_outermost_heavy_atom_ang": -1.0, "doubt": "Its energy was slow to settle, probably as electrons drifted into a level that the hole pulls down. So every functional's value may include some or all of that transfer, and a measured line may be split, or lie higher. ", "binding_energy_eV": {"r²SCAN": 464.78, "HSE06": 465.12, "PBEsol": 464.24}, "shifts": [{"from": "free Ti(OiPr)4's Ti bonded to 4 O", "eV": {"r²SCAN": 2.48, "HSE06": 2.64, "PBEsol": 2.26}, "initial-state_part_in_r²SCAN_eV": 3.92, "final-state_part_in_r²SCAN_eV": -1.44}], "in_r²SCAN": {"bader_charge_without_and_with_the_hole_e": [2.24, 1.99], "species'_gain_of_bader_electrons_with_the_hole": 0.53, "correction_for_the_hole's_images_already_included_eV": 2.69}}, {"line": "O 1s", "atom": "O2", "which_is": "O in C9H21O3Ti, bonded to C and Ti, and to Al of the surface", "atoms_like_it_with_itself": 2, "bond_lengths_ang": {"C": [1.47], "Ti": [1.95], "surface Al": [1.92]}, "height_over_the_clean_face's_outermost_heavy_atom_ang": -0.6, "binding_energy_eV": {"r²SCAN": 538.75, "HSE06": 538.79, "PBEsol": 538.7}, "shifts": [{"from": "the substrate's own line", "eV": {"r²SCAN": 0.62, "HSE06": 0.71, "PBEsol": 0.65}, "initial-state_part_in_r²SCAN_eV": 1.14, "final-state_part_in_r²SCAN_eV": -0.52}, {"from": "free Ti(OiPr)4's O bonded to C and Ti", "eV": {"r²SCAN": 2.42, "HSE06": 2.46, "PBEsol": 2.26}, "initial-state_part_in_r²SCAN_eV": 3.26, "final-state_part_in_r²SCAN_eV": -0.84}], "in_r²SCAN": {"bader_charge_without_and_with_the_hole_e": [-1.26, -0.77], "species'_gain_of_bader_electrons_with_the_hole": 0.22, "range_of_the_like_atoms'_initial-state_shifts_from_this_one_eV": [0.0, 0.14], "correction_for_the_hole's_images_already_included_eV": 2.71}}, {"line": "C 1s", "atom": "C3", "which_is": "C in C9H21O3Ti, bonded to H, O and 2 C", "atoms_like_it_with_itself": 3, "bond_lengths_ang": {"H": [1.09], "O": [1.47], "C": [1.51, 1.51]}, "height_over_the_clean_face's_outermost_heavy_atom_ang": 0.8, "binding_energy_eV": {"r²SCAN": 293.13, "HSE06": 293.21, "PBEsol": 293.0}, "shifts": [{"from": "free Ti(OiPr)4's C bonded to H, O and 2 C", "eV": {"r²SCAN": 1.38, "HSE06": 1.38, "PBEsol": 1.22}, "initial-state_part_in_r²SCAN_eV": 2.28, "final-state_part_in_r²SCAN_eV": -0.9}], "in_r²SCAN": {"bader_charge_without_and_with_the_hole_e": [0.4, -0.61], "species'_gain_of_bader_electrons_with_the_hole": 0.18, "range_of_the_like_atoms'_initial-state_shifts_from_this_one_eV": [-0.07, 0.04], "correction_for_the_hole's_images_already_included_eV": 2.79}}, {"line": "O 1s", "atom": "O4", "which_is": "O in C9H21O3Ti, bonded to C and Ti", "atoms_like_it_with_itself": 1, "bond_lengths_ang": {"C": [1.47], "Ti": [1.75]}, "height_over_the_clean_face's_outermost_heavy_atom_ang": 0.2, "binding_energy_eV": {"r²SCAN": 538.51, "HSE06": 538.51, "PBEsol": 538.49}, "shifts": [{"from": "the substrate's own line", "eV": {"r²SCAN": 0.38, "HSE06": 0.44, "PBEsol": 0.45}, "initial-state_part_in_r²SCAN_eV": 1.42, "final-state_part_in_r²SCAN_eV": -1.04}, {"from": "free Ti(OiPr)4's O bonded to C and Ti", "eV": {"r²SCAN": 2.18, "HSE06": 2.18, "PBEsol": 2.06}, "initial-state_part_in_r²SCAN_eV": 3.53, "final-state_part_in_r²SCAN_eV": -1.35}], "in_r²SCAN": {"bader_charge_without_and_with_the_hole_e": [-1.05, -0.67], "species'_gain_of_bader_electrons_with_the_hole": 0.27, "correction_for_the_hole's_images_already_included_eV": 2.72}}, {"line": "C 1s", "atom": "C5", "which_is": "C in C9H21O3Ti, bonded to 3 H and C", "atoms_like_it_with_itself": 6, "bond_lengths_ang": {"H": [1.08, 1.09, 1.09], "C": [1.5]}, "height_over_the_clean_face's_outermost_heavy_atom_ang": 1.6, "binding_energy_eV": {"r²SCAN": 291.22, "HSE06": 291.22, "PBEsol": 291.1}, "shifts": [{"from": "free Ti(OiPr)4's C bonded to 3 H and C", "eV": {"r²SCAN": 1.07, "HSE06": 1.05, "PBEsol": 0.94}, "initial-state_part_in_r²SCAN_eV": 1.91, "final-state_part_in_r²SCAN_eV": -0.84}], "in_r²SCAN": {"bader_charge_without_and_with_the_hole_e": [0.01, -1.12], "species'_gain_of_bader_electrons_with_the_hole": 0.15, "range_of_the_like_atoms'_initial-state_shifts_from_this_one_eV": [-0.25, 0.22], "correction_for_the_hole's_images_already_included_eV": 2.88}}, {"line": "O 1s", "atom": "O6", "which_is": "surface O bonded to 3 Al, and to Ti of the species", "atoms_like_it_with_itself": 3, "bond_lengths_ang": {"Al": [1.79, 1.93, 2.0], "species Ti": [2.19]}, "height_over_the_clean_face's_outermost_heavy_atom_ang": -2.6, "binding_energy_eV": {"r²SCAN": 538.36, "HSE06": 538.38, "PBEsol": 538.25}, "shifts": [{"from": "the substrate's own line", "eV": {"r²SCAN": 0.24, "HSE06": 0.31, "PBEsol": 0.21}, "initial-state_part_in_r²SCAN_eV": 0.62, "final-state_part_in_r²SCAN_eV": -0.38}], "in_r²SCAN": {"bader_charge_without_and_with_the_hole_e": [-1.61, -0.94], "range_of_the_like_atoms'_initial-state_shifts_from_this_one_eV": [-0.34, 0.1], "correction_for_the_hole's_images_already_included_eV": 2.59}}, {"line": "Al 2p3/2", "atom": "Al7", "which_is": "surface Al bonded to 3 O and Cl, and to O of the species", "atoms_like_it_with_itself": 2, "bond_lengths_ang": {"O": [1.77, 1.83, 1.94], "Cl": [2.26], "species O": [1.92]}, "height_over_the_clean_face's_outermost_heavy_atom_ang": -1.9, "binding_energy_eV": {"r²SCAN": 81.61, "HSE06": 81.59, "PBEsol": 81.22}, "shifts": [{"from": "the substrate's own line", "eV": {"r²SCAN": 0.26, "HSE06": 0.29, "PBEsol": 0.29}, "initial-state_part_in_r²SCAN_eV": 0.27, "final-state_part_in_r²SCAN_eV": -0.01}], "in_r²SCAN": {"bader_charge_without_and_with_the_hole_e": [2.48, 2.86], "range_of_the_like_atoms'_initial-state_shifts_from_this_one_eV": [0.0, 0.11], "correction_for_the_hole's_images_already_included_eV": 2.61}}], "agreement_of_the_functionals": {"shifts_whose_sign_they_agree_on": 9, "shifts_whose_sign_they_disagree_on": 0, "their_mean_span": "0.14 eV, or 12% of the shifts' mean size"}, "clean_face's_top_atoms'_binding_energies_in_r²SCAN_eV": ["Al bonded to 3 O and Cl, 2.1 Å deep: 81.21", "O bonded to H and 3 Al, 2.6 Å deep: 540.58", "Al bonded to 6 O, 3.6 Å deep: 81.09", "O bonded to 3 Al, 2.8 Å deep: 537.76"], "structure": {"about": "In Å, with z along the outward normal. The atoms with lines are numbered, and the rest of the species and the slab's nearest atoms follow.", "cell_ang": [[12.576, 0.0, 0.0], [-6.288, 10.891, 0.0], [0.0, 0.0, 26.0]], "atoms": ["Ti1 0.00 0.00 0.00", "O2 -1.75 0.73 0.47", "C3 -2.31 0.94 1.82", "O4 0.84 0.90 1.25", "C5 1.43 -1.91 2.66", "O6 1.40 -0.60 -1.57", "Al7 -0.80 -2.70 -0.84", "C -3.68 1.57 1.66", "C -2.37 -0.37 2.56", "H -4.10 1.77 2.65", "H -3.64 2.53 1.14", "H -4.38 0.90 1.16", "H -1.65 1.64 2.31", "H -3.09 -1.05 2.11", "H -1.40 -0.87 2.58", "H -2.67 -0.17 3.59", "C 0.85 -4.00 1.46", "C 1.21 -2.53 1.31", "O 0.19 -1.79 0.54", "H 1.73 -4.52 1.83", "H 0.03 -4.14 2.17", "H 0.54 -4.47 0.53", "H 2.12 -2.43 0.71", "H 0.53 -1.95 3.26", "H 1.78 -0.88 2.57", "H 2.22 -2.47 3.17", "C 2.49 2.35 2.43", "C 1.07 1.83 2.35", "C 0.65 1.23 3.68", "H 2.47 3.21 3.10", "H 2.86 2.69 1.47", "H 3.17 1.60 2.84", "H 0.41 2.67 2.10", "H 0.55 2.05 4.39", "H -0.30 0.70 3.63", "H 1.41 0.54 4.07", "O 0.61 -3.33 -1.71", "Al 2.86 0.33 -1.12", "O -1.12 -1.07 -1.60", "Al -1.76 2.12 -0.85", "Al 1.78 -2.23 -2.53", "O -2.13 -3.75 -1.77", "Al -0.01 -0.15 -2.93", "H 1.80 -5.45 -0.77", "O -0.24 1.37 -1.54", "H -2.62 -3.85 -0.91", "H -3.62 0.75 -0.88", "Cl -2.16 -3.27 0.87", "Cl -1.27 3.63 0.74", "O -3.07 0.96 -1.65", "Cl -5.52 -1.36 1.01", "Cl 4.24 -3.90 0.98", "Cl 3.65 0.01 0.83", "O 0.39 -1.71 -3.83", "O -0.22 -5.78 -1.77", "O 1.14 1.00 -3.83", "O 2.84 -1.24 -3.86", "O 2.48 1.96 -1.71", "O 3.35 -2.68 -1.78", "Cl 1.73 5.21 1.05"]}, "run_times": ["the ground state of a slab in VASP, in PBEsol and then r²SCAN and then HSE06, with its answer to a field (201 atoms): 2,753 s on 16 vCPUs (Intel Xeon).", "a core hole of a slab in VASP, in PBEsol and then r²SCAN and then HSE06, 7 runs (201 atoms): 1,827 to 2,375 s each on 16 vCPUs (AMD EPYC, Intel Xeon)."]}